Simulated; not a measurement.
{"formula": "Cs3Nb2AsSe11", "space_group": "Cc", "property": "relaxed structure and ground state", "method": {"name": "BLYP", "program": "dft", "in_general": "The crystal is relaxed with density functional theory in a plane-wave PAW code, using BLYP, a GGA functional, with spin. DFT starts from a learned potential's guess (PET-MAD or PET-OMat) where that lies near the starting structure, and from the starting structure too where the guess goes far. A few collinear magnetic orders are tried wherever a moment survives, and the relaxation keeps the starting symmetry unless such an order lowers it. All this is at 0 K, for perfectly ordered crystals, without zero-point energy, spin–orbit coupling, a Hubbard U or long-range dispersion forces."}, "structure": {"cell": {"a": 16.297, "b": 15.073, "c": 10.853, "beta": 96.25}, "sites": [["Cs", "4a", 0, 0.0718, 0], ["Cs", "4a", 0.1237, 0.41, 0.755], ["Cs", "4a", 0.2551, 0.072, 0.652], ["Nb", "4a", 0.1999, 0.231, 0.268], ["Nb", "4a", 0.3892, 0.2981, 0.0926], ["As", "4a", 0.4657, 0.1609, 0.8416], ["Se", "4a", 0.0263, 0.1626, 0.6721], ["Se", "4a", 0.1041, 0.2938, 0.079], ["Se", "4a", 0.1155, 0.3422, 0.4079], ["Se", "4a", 0.1414, 0.0935, 0.3239], ["Se", "4a", 0.2201, 0.2047, 0.0286], ["Se", "4a", 0.307, 0.4433, 0.0215], ["Se", "4a", 0.3025, 0.3977, 0.233], ["Se", "4a", 0.3103, 0.2659, 0.4607], ["Se", "4a", 0.3631, 0.1845, 0.2934], ["Se", "4a", 0.4085, 0.1204, 0.0378], ["Se", "4a", 0.4079, 0.3086, 0.85]], "relaxed_in": "BLYP", "starting_structure": "a measured one from the Crystallography Open Database", "before_relaxation": {"space_group": "Cc", "cell": {"a": 15.254, "b": 13.748, "c": 10.187, "beta": 98.37}, "sites": [["Cs", "4a", 0, 0.0683, 0], ["Cs", "4a", 0.1088, 0.4239, 0.7581], ["Cs", "4a", 0.2521, 0.0761, 0.6726], ["Nb", "4a", 0.1986, 0.2302, 0.2736], ["Nb", "4a", 0.3805, 0.2973, 0.0875], ["As", "4a", 0.4662, 0.1649, 0.8272], ["Se", "4a", 0.0277, 0.1669, 0.6697], ["Se", "4a", 0.0895, 0.3078, 0.084], ["Se", "4a", 0.1156, 0.336, 0.4323], ["Se", "4a", 0.1316, 0.0873, 0.3293], ["Se", "4a", 0.2045, 0.2109, 0.0186], ["Se", "4a", 0.2949, 0.4583, 0.0279], ["Se", "4a", 0.3017, 0.4036, 0.2461], ["Se", "4a", 0.3247, 0.2558, 0.4738], ["Se", "4a", 0.3655, 0.17, 0.2918], ["Se", "4a", 0.3957, 0.1104, 0.0126], ["Se", "4a", 0.3973, 0.3198, 0.8341]]}}, "values": {"volume_Å3_per_atom": 38.97, "density_g_per_cm3": 3.83, "formation_energy_eV_per_atom": -0.799, "band_gap_eV": 1.19, "least_direct_gap_eV": 1.26, "magnetic_order": "none"}, "measured": ["Measured at an unlisted temperature: a = 15.254 Å, b = 13.748 Å, c = 10.187 Å and β = 98.37° (Do and Kanatzidis, Journal of Alloys and Compounds 381, 41, 2004; COD 1536475). The relaxed volume is 25.4% larger. In the measured cell, the relaxed fractional coordinates put the farthest atom 0.33 Å from its measured place. One Cs atom's nearest neighbours in the measured crystal include Se at 3.56 Å, and in the relaxed one those two lie 4.02 Å apart."], "notes_on_the_results": {"notes": ["Relaxed Cs₃Nb₂AsSe₁₁: space group Cc, 34 atoms in the primitive cell, 38.97 Å³ per atom, 3.83 g/cm³", "Neighbours: Cs1 has 12 Se at 3.72 to 4.73 Å [1 more Se at 5.04 Å]. Cs2 has 9 Se at 3.89 to 4.54 Å [1 more Se at 4.68 Å]. Cs3 has 7 Se at 3.73 to 4.45 Å and 1 As at 4.03 Å [4 more Se at 4.64 to 4.76 Å]. Nb1 has 7 Se (6 at 2.39 to 2.74 and 1 at 3.06 Å) [distorted NbSe₇ pentagonal bipyramid]. Nb2 has 7 Se at 2.38 to 3.10 Å [distorted NbSe₇ pentagonal bipyramid]. As has 3 Se (1 at 2.42, 1 at 2.47 and 1 at 2.49 Å) and 1 Cs at 4.03 Å. Se1 and Se4 have 1 Nb at 2.38 to 2.39 Å and 4 Cs at 3.73 to 4.11 Å. Se2, Se6 and Se8 have 1 Se at 2.41 to 2.43 Å, 1 Nb at 2.62 to 2.66 Å (Se–Se–Nb 63 to 65°) and 2 Cs at 3.72 to 3.97 Å. Se3 and Se10 have 1 As at 2.47 to 2.49 Å, 1 Nb at 2.73 to 2.77 Å (As–Se–Nb 90 to 112°) and 2 Cs at 3.89 to 4.11 Å. Se5 has 1 Se at 2.43 Å, 2 Nb at 2.68 and 3.10 Å and 3 Cs (1 at 4.09, 1 at 4.40 and 1 at 4.45 Å). Se7 has 1 Se at 2.41 Å, 2 Nb at 2.65 and 3.06 Å and 2 Cs at 4.12 and 4.14 Å. Se9 has 1 Se at 2.43 Å, 2 Nb at 2.74 and 2.84 Å and 2 Cs at 4.45 and 4.54 Å. Se11 has 1 As at 2.42 Å, 1 Nb at 2.69 Å (As–Se–Nb 94°) and 3 Cs (1 at 4.48, 1 at 4.60 and 1 at 4.73 Å). The shortest Nb–Nb distance is 3.93 Å.", "Formation energy: −0.799 eV per atom, from bcc Cs (space group Im-3m), bcc Nb (space group Im-3m), grey As (space group R-3m) and trigonal Se (space group P3_121).", "Magnetism: no moments survive from a start with parallel spins.", "Band gap (BLYP): 1.19 eV, indirect, from Γ to a point near k = (0.99, 0, −0.45). The least direct gap is 1.26 eV, at a point near k = (0.9, 0.08, −0.4). Here k is in the reciprocal axes of the conventional cell."]}, "run_times": {"this_calculation": ["The learned potential PET-MAD, first guess at the structure, which DFT may not use (34 atoms): 17 s on 4 vCPUs (AMD EPYC).", "BLYP single point (34 atoms, 12 k-points, spin-polarised): 31 s on 16 vCPUs (Intel Xeon).", "BLYP relaxation, 3 runs (34 atoms): from 16 s (8 k-points, 2 steps) to 83 s (12 k-points, 14 steps) on 16 vCPUs, summing to 2.1 min.", "BLYP single point with band energies, 3 runs (34 atoms, 8 k-points): from 29 s (bands at 21 k-points) to 62 s (bands at 15 k-points) on 16 vCPUs, summing to 2.2 min.", "Together these used 79 vCPU-minutes."]}}